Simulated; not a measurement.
{"step": "SiHCl* → SiH* + Cl*", "face": "W(110)", "about": "Part of a network of reactions for the thermal atomic layer deposition of W on itself. The slab was cut from the crystal at rev-vdW-DF2's lattice (a = 3.172 Å), and is 6.7 Å thick, with its lowest 50% of atoms held. In rev-vdW-DF2's tests of this slab with Cl, CO and an adatom, a finer k-mesh than the energies' moved an energy of adsorption by up to 0.04 eV (2.1%), a wider cell (where the site was the same) by 0.010 eV (0.5%), and more held layers by 0.02 eV (0.8%), where the percentages are of those energies' mean size.", "method": "Plane-wave PAW DFT in our DFT code. rev-vdW-DF2 made the structures and vibrations, from starts that learned potentials proposed, and r²SCAN+rVV10, optB88-vdW and RPBE are single points on those structures. optB88-vdW is close kin to rev-vdW-DF2, so their agreement shows little, and RPBE has no dispersion, so it binds large fragments too weakly. A star marks what is adsorbed. Each fragment is alone in its cell on a clean face, where a film that grows is crowded and rough. Energies are electronic, with no zero-point energy unless they say so. The slab is W64, with its lowest 32 atoms held, in a cell of 1.14 nm² by 25 Å, with a dipole correction. Its k-mesh is 3×3 for structures and 3×3 for energies, which are extrapolated from a Gaussian smearing of 0.2 eV. Each energy had a search for lower electronic states. rev-vdW-DF2's also tested for a magnet, and the other methods have spin only where it found one. Wavenumbers are with the slab held still, so by the reduced mass the stretch of a bond to one of its atoms is too low, by up to about half where that atom is much the lighter. Reactants and products are each at their lowest found, and apart, from runs that aren't among those timed here. Atoms count as bonded within 1.22 times the sum of their covalent radii plus 0.1 Å, and hollows of different stacking aren't told apart.", "search": "The learned potential PET-MAD began 18 scans and 40 guesses with the bonds half made, and refined the lowest, which it also tried at 24 other places. Another learned potential climbed from 32 copies of the lowest tops. DFT tried 2 of the lowest paths, and a lower one may exist. Moves between sites and conformers are taken to be faster than the step. One calculator jumped between all these structures, which is the likely cause of any warning on its trajectory's energy.", "known_errors": ["Against 15 barriers of small molecules on Ru, Rh, Ir and NiAl, derived from measurements (three are those of functionals that match molecular beams, one of them RPBE), the mean absolute error was 0.41 eV (46% of the mean size) in rev-vdW-DF2, 0.50 (55%) in r²SCAN+rVV10, 0.35 (39%) in optB88-vdW and 0.16 (18%) in RPBE. On average rev-vdW-DF2 put the 7 from the gas 0.56 eV (77%) too low, the 5 splittings on the surface 0.29 eV (31%) too low and the 3 recombinations 0.28 eV (22%) too high. In rev-vdW-DF2, 29 differences between them of over 0.2 eV (0.87 on average) were 58% off, and 86% had the right sign. So rev-vdW-DF2 missed our pass mark (0.2 eV and 25%, with differences under 50% off and 85% right in sign). RPBE met it. Trends between faces are barely tested. No measured case had a halogen, a precursor or a large ligand, or was on Mo or a silicide.", "A random 162 steps were searched again on PET-MAD alone, about three times as hard and from another seed. In rev-vdW-DF2 its top was over 0.1 eV lower (about 14% of a typical barrier) in 24, and that much higher in 11. Only 10 of the lower ones were converged saddles that lead to the products, and those were at most 0.5 eV lower.", "As a test of the program alone, VASP made r²SCAN+rVV10 single points on the same structures for 1099 steps of smaller fragments without spin. Its barriers differed from our DFT code's by a mean 0.004 eV (0.6% of their mean size), and by at most 0.03."], "outcome": "The top is a saddle that was converged on DFT's forces, with a negative curvature along its mode. DFT relaxations from its two sides gave the structures before and after it. Those could stop at 0.05 eV/Å, so either may be a shelf and no true minimum.", "top_above_the_reactants_eV": {"rev-vdW-DF2": 0.45, "r²SCAN+rVV10": 0.62, "optB88-vdW": 0.45, "RPBE": 0.77, "range": "0.32 eV, 56% of their mean size (0.17 eV without RPBE)"}, "reaction_energy_eV": {"rev-vdW-DF2": -0.84, "r²SCAN+rVV10": -0.93, "optB88-vdW": -0.83, "RPBE": -0.56, "range": "0.37 eV, 47% of their mean size (0.10 eV without RPBE)", "signs": "agree"}, "rates": {"about": "By transition-state theory, at kT/h over the highest in free energy of the top and the two sides, with no tunnelling, diffusion or count of equivalent paths. Where two fragments meet, a constant is per site, and is to be multiplied by both coverages. The adsorbate's atoms vibrate harmonically on a rigid slab, with imaginary modes and those under 50 cm⁻¹ raised to that, which understates the entropy of what is loosely bound.", "°C": [200, 300, 400], "forward": {"rev-vdW-DF2_zero_point_change_to_the_top_eV": -0.01, "rev-vdW-DF2_prefactor_over_the_top_at_300_°C_per_s": "1.2e+12", "log10_rate_constant_per_s": {"rev-vdW-DF2": [7.4, 8.2, 8.8], "r²SCAN+rVV10": [5.6, 6.7, 7.5], "optB88-vdW": [7.4, 8.2, 8.8], "RPBE": [4.0, 5.4, 6.4], "range": [3.4, 2.8, 2.4], "range_without_RPBE": [1.8, 1.5, 1.3]}}, "backward": {"rev-vdW-DF2_zero_point_change_to_the_top_eV": -0.02, "rev-vdW-DF2_prefactor_over_the_top_at_300_°C_per_s": "5.3e+12", "log10_rate_constant_per_s": {"rev-vdW-DF2": [-0.8, 1.5, 3.2], "r²SCAN+rVV10": [-3.5, -0.7, 1.3], "optB88-vdW": [-0.7, 1.6, 3.3], "RPBE": [-1.2, 1.2, 2.9], "range": [2.8, 2.3, 2.0], "range_without_RPBE": [2.8, 2.3, 2.0]}}}, "in_rev-vdW-DF2": {"apart": {"SiHCl*": "Si to 4 W; H to 1 W", "Cl*": "Cl to 3 W", "SiH*": "Si to 4 W"}, "along_the_path": {"before": {"eV_against_the_top_on_the_structures_mesh": -0.13, "parting_Si1–Cl3_Å": 2.25, "bonded": "Si to 3 W; H to 1 W; Cl to 1 W"}, "top": {"eV_against_the_top_on_the_structures_mesh": 0.0, "parting_Si1–Cl3_Å": 2.5, "bonded": "Si to 3 W; H to 1 W; Cl to 1 W"}, "after": {"eV_against_the_top_on_the_structures_mesh": -0.83, "parting_Si1–Cl3_Å": 3.46, "bonded": "Si to 4 W; H to 1 W; Cl to 3 W"}}, "at_the_top": {"bonds_to_the_slab_Å": {"Si1–W(s)": [2.5, 2.6, 2.79], "H2–W(s)": [1.88], "Cl3–W(s)": [2.48]}, "own_bonds_Å": {"Si1–H2": 1.68, "Si1–Cl3": 2.5}, "bader_charge_e": -0.67, "bader_charges_e": {"Si1": 0.44, "H2": -0.53, "Cl3": -0.58}, "work_function_eV": {"clean": 5.02, "with_it": 4.98}, "d_band_centre_of_the_bonded_atoms_when_clean_eV": 0.0, "largest_move_of_a_slab_atom_Å": 0.07, "wavenumbers_cm-1": "106i 92 123 201 244 272 590 1081 1346", "structure_Å": "Si1 0.00 0.00 2.00; H2 1.54 -0.67 1.91; Cl3 1.30 2.09 2.41; W(s) -1.32 -0.75 0.01; W(s) 1.51 -0.75 0.03; W(s) 0.55 1.92 0.05"}}, "run_times": ["a search for a fragment's poses with the learned potential PET-MAD (67 atoms): 112 s on 16 vCPUs (AMD EPYC).", "a search for a step's saddles with the learned potential PET-MAD (67 atoms): 694 s on 16 vCPUs (AMD EPYC).", "rev-vdW-DF2 search for a saddle and its ends in our DFT code, with the learned potential PET-MAD choosing the steps, 2 runs (67 atoms): 1,147 to 1,265 s each on 16 vCPUs (Intel Xeon).", "rev-vdW-DF2 relaxation of a slab in our DFT code (64 atoms): 78 s on 16 vCPUs (Intel Xeon).", "rev-vdW-DF2 single point on a slab in our DFT code, with a search for lower electronic states, 3 runs (64 to 67 atoms): 122 to 322 s each on 16 vCPUs (AMD EPYC, Intel Xeon).", "r²SCAN+rVV10 single point on a slab in our DFT code, with a search for lower electronic states, 2 runs (64 to 67 atoms): 125 to 151 s each on 16 vCPUs (AMD EPYC).", "optB88-vdW single point on a slab in our DFT code, with a search for lower electronic states, 2 runs (64 to 67 atoms): 45 to 49 s each on 16 vCPUs (AMD EPYC).", "RPBE single point on a slab in our DFT code, with a search for lower electronic states, 2 runs (64 to 67 atoms): 29 to 55 s each on 16 vCPUs (AMD EPYC).", "searches for saddles and their ends with a learned potential, and not DFT (67 atoms): 13 s on one shared H100.", "rev-vdW-DF2 force constants of an adsorbate by finite differences in our DFT code (67 atoms): 387 s on 16 vCPUs (AMD EPYC)."]}